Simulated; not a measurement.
{"step": "Ir(acac)* + O* → Ir(CH3C(O)CC(CH3)O)* + OH*", "abbreviations": {"acac": "acetylacetonate, C5H7O2"}, "face": "Ir(111)", "about": "Part of a network of reactions for the thermal atomic layer deposition of Ir on itself. The slab was cut from the crystal at rev-vdW-DF2's lattice (a = 3.859 Å), and is 11.1 Å thick, with its lowest 67% of atoms held. In rev-vdW-DF2's tests of this slab with Cl, CO and an adatom, a finer k-mesh than the energies' moved an energy of adsorption by up to 0.02 eV (1.0%), a wider cell (where the site was the same) by 0.05 eV (2.3%), and more held layers by 0.06 eV (2.9%), where the percentages are of those energies' mean size.", "method": "Plane-wave PAW DFT in our DFT code. rev-vdW-DF2 made the structures and vibrations, from starts that learned potentials proposed, and r²SCAN+rVV10, optB88-vdW and RPBE are single points on those structures. optB88-vdW is close kin to rev-vdW-DF2, so their agreement shows little, and RPBE has no dispersion, so it binds large fragments too weakly. A star marks what is adsorbed. Each fragment is alone in its cell on a clean face, where a film that grows is crowded and rough. Energies are electronic, with no zero-point energy unless they say so. The slab is Ir96, with its lowest 64 atoms held, in a cell of 1.03 nm² by 30 Å, with a dipole correction. Its k-mesh is 2×2 shifted for structures and 3×3 shifted for energies, which are extrapolated from a Gaussian smearing of 0.2 eV. Each energy had a search for lower electronic states. rev-vdW-DF2's also tested for a magnet, and the other methods have spin only where it found one. Wavenumbers are with the slab held still, so by the reduced mass the stretch of a bond to one of its atoms is too low, by up to about half where that atom is much the lighter. Reactants and products are each at their lowest found, and apart, from runs that aren't among those timed here. Atoms count as bonded within 1.22 times the sum of their covalent radii plus 0.1 Å, and hollows of different stacking aren't told apart.", "search": "The learned potential PET-MAD began 18 scans and 40 guesses with the bonds half made, and refined the lowest, which it also tried at 24 other places. Another learned potential climbed from 32 copies of the lowest tops. DFT tried 3 of the lowest paths, and a lower one may exist. Moves between sites and conformers are taken to be faster than the step. One calculator jumped between all these structures, which is the likely cause of any warning on its trajectory's energy.", "known_errors": ["Against 15 barriers of small molecules on Ru, Rh, Ir and NiAl, derived from measurements (three are those of functionals that match molecular beams, one of them RPBE), the mean absolute error was 0.41 eV (46% of the mean size) in rev-vdW-DF2, 0.50 (55%) in r²SCAN+rVV10, 0.35 (39%) in optB88-vdW and 0.16 (18%) in RPBE. On average rev-vdW-DF2 put the 7 from the gas 0.56 eV (77%) too low, the 5 splittings on the surface 0.29 eV (31%) too low and the 3 recombinations 0.28 eV (22%) too high. In rev-vdW-DF2, 29 differences between them of over 0.2 eV (0.87 on average) were 58% off, and 86% had the right sign. So rev-vdW-DF2 missed our pass mark (0.2 eV and 25%, with differences under 50% off and 85% right in sign). RPBE met it. Trends between faces are barely tested. No measured case had a halogen, a precursor or a large ligand, or was on Mo or a silicide.", "In all 26 whole reactions that were checked against tabulated enthalpies (of metal halides, carbonyls and RuO₄), all four methods put the way from the gaseous precursor to the film too far uphill, by a mean 1.6 to 1.9 eV a molecule (47% to 57% of the mean size). Their spread doesn't show this error, and how it's shared among the steps is unknown.", "A random 162 steps were searched again on PET-MAD alone, about three times as hard and from another seed. In rev-vdW-DF2 its top was over 0.1 eV lower (about 14% of a typical barrier) in 24, and that much higher in 11. Only 10 of the lower ones were converged saddles that lead to the products, and those were at most 0.5 eV lower.", "As a test of the program alone, VASP made r²SCAN+rVV10 single points on the same structures for 1099 steps of smaller fragments without spin. Its barriers differed from our DFT code's by a mean 0.004 eV (0.6% of their mean size), and by at most 0.03."], "outcome": "The top is a saddle that was converged on DFT's forces, with a negative curvature along its mode. DFT relaxations from its two sides gave the structures before and after it. Those could stop at 0.05 eV/Å, so either may be a shelf and no true minimum.", "top_above_the_reactants_eV": {"rev-vdW-DF2": 0.93, "r²SCAN+rVV10": 1.0, "optB88-vdW": 0.93, "RPBE": 1.04, "range": "0.11 eV, 11% of their mean size (0.07 eV without RPBE)"}, "reaction_energy_eV": {"rev-vdW-DF2": 0.07, "r²SCAN+rVV10": 0.04, "optB88-vdW": 0.15, "RPBE": 0.28, "range": "0.24 eV, 178% of their mean size (0.11 eV without RPBE)", "signs": "agree"}, "rates": {"about": "By transition-state theory, at kT/h over the highest in free energy of the top and the two sides, with no tunnelling, diffusion or count of equivalent paths. Where two fragments meet, a constant is per site, and is to be multiplied by both coverages. The adsorbate's atoms vibrate harmonically on a rigid slab, with imaginary modes and those under 50 cm⁻¹ raised to that, which understates the entropy of what is loosely bound.", "°C": [200, 300, 400], "forward": {"rev-vdW-DF2_zero_point_change_to_the_top_eV": -0.14, "rev-vdW-DF2_prefactor_over_the_top_at_300_°C_per_s": "3.5e+13", "log10_rate_constant_per_s": {"rev-vdW-DF2": [5.1, 6.6, 7.7], "r²SCAN+rVV10": [4.3, 6.0, 7.2], "optB88-vdW": [5.1, 6.6, 7.7], "RPBE": [3.9, 5.7, 6.9], "range": [1.2, 0.9, 0.8], "range_without_RPBE": [0.8, 0.6, 0.5]}}, "backward": {"rev-vdW-DF2_zero_point_change_to_the_top_eV": -0.13, "rev-vdW-DF2_prefactor_over_the_top_at_300_°C_per_s": "3.7e+13", "log10_rate_constant_per_s": {"rev-vdW-DF2": [5.8, 7.2, 8.2], "r²SCAN+rVV10": [4.7, 6.3, 7.4], "optB88-vdW": [6.6, 7.9, 8.8], "RPBE": [6.8, 8.1, 8.9], "range": [2.1, 1.8, 1.5], "range_without_RPBE": [1.9, 1.6, 1.4]}}}, "in_rev-vdW-DF2": {"apart": {"Ir(acac)*": "Ir to 3 Ir; C to 1 Ir; O to 1 Ir", "O*": "O to 3 Ir", "Ir(CH3C(O)CC(CH3)O)*": "Ir to 3 Ir; C to 1 Ir; C to 2 Ir; O to 1 Ir", "OH*": "O to 2 Ir"}, "along_the_path": {"before": {"eV_against_the_top_on_the_structures_mesh": -0.75, "parting_C8–H9_Å": 1.11, "forming_H9–O16_Å": 2.21, "bonded": "Ir to 3 Ir; C to 1 Ir; O to 1 Ir; O to 3 Ir"}, "top": {"eV_against_the_top_on_the_structures_mesh": 0.0, "parting_C8–H9_Å": 1.37, "forming_H9–O16_Å": 1.25, "bonded": "Ir to 3 Ir; C to 1 Ir; O to 1 Ir; O to 2 Ir"}, "after": {"eV_against_the_top_on_the_structures_mesh": -0.26, "parting_C8–H9_Å": 2.12, "forming_H9–O16_Å": 0.99, "bonded": "Ir to 3 Ir; C to 1 Ir; O to 1 Ir; O to 2 Ir"}}, "at_the_top": {"bonds_to_the_slab_Å": {"Ir1–Ir(s)": [2.47, 2.47, 2.51], "C8–Ir(s)": [2.13], "O15–Ir(s)": [2.07], "O16–Ir(s)": [2.08, 2.08]}, "own_bonds_Å": {"C2–C6": 1.49, "Ir1–O7": 2.06, "C6–O7": 1.28, "C6–C8": 1.47, "C8–H9": 1.37, "C8–C10": 1.43, "C10–C11": 1.51, "C10–O15": 1.28, "H9–O16": 1.25}, "bader_charge_e": -0.88, "bader_charges_e": {"Ir1": 0.2, "C2": 0.01, "C6": 0.77, "O7": -1.07, "C8": -0.28, "C10": 0.75, "C11": 0.02, "O15": -1.05, "O16": -0.86}, "work_function_eV": {"clean": 5.75, "with_it": 4.5}, "d_band_centre_of_the_bonded_atoms_when_clean_eV": -2.13, "largest_move_of_a_slab_atom_Å": 0.14, "wavenumbers_cm-1": "1233i 69 76 80 88 96 103 135 147 158 174 215 242 273 281 296 397 420 475 504 539 601 618 667 842 936 974 987 994 1002 1161 1212 1238 1320 1340 1348 1368 1390 1409 1425 1427 1451 2917 2945 2974 3012 3046 3050", "structure_Å": "Ir1 0.00 0.00 1.89; C2 -2.01 3.36 3.52; H3 -1.04 3.79 3.79; H4 -2.65 3.31 4.43; H5 -2.53 4.01 2.80; C6 -1.85 1.98 2.97; O7 -0.77 1.35 3.24; C8 -2.91 1.33 2.19; H9 -4.02 2.13 2.09; C10 -3.42 0.12 2.77; C11 -3.34 -0.15 4.25; H12 -2.42 -0.71 4.46; H13 -3.32 0.78 4.84; H14 -4.19 -0.77 4.55; O15 -4.06 -0.77 2.11; O16 -4.97 2.81 1.62; Ir(s) -1.36 -0.91 0.04; Ir(s) 1.48 -0.91 0.09; Ir(s) 0.05 1.61 0.02; Ir(s) -2.67 1.51 0.08; Ir(s) -4.09 -0.86 0.05; Ir(s) -5.46 1.56 0.03; Ir(s) -4.08 3.87 0.06"}}, "run_times": ["a search for a fragment's poses with the learned potential PET-MAD (111 atoms): 475 s on 16 vCPUs (AMD EPYC).", "a search for a step's saddles with the learned potential PET-MAD (112 atoms): 1,992 s on 16 vCPUs (AMD EPYC).", "rev-vdW-DF2 search for a saddle and its ends in our DFT code, with the learned potential PET-MAD choosing the steps, 2 runs (112 atoms): 760 to 1,139 s each on 16 vCPUs (AMD EPYC).", "rev-vdW-DF2 relaxation of a slab in our DFT code (96 atoms): 58 s on 16 vCPUs (AMD EPYC).", "rev-vdW-DF2 single point on a slab in our DFT code, with a search for lower electronic states, 3 runs (96 to 112 atoms): 37 to 526 s each on 16 vCPUs (AMD EPYC).", "r²SCAN+rVV10 single point on a slab in our DFT code, with a search for lower electronic states, 2 runs (96 to 112 atoms): 258 to 276 s each on 16 vCPUs (AMD EPYC).", "optB88-vdW single point on a slab in our DFT code, with a search for lower electronic states, 2 runs (96 to 112 atoms): 70 to 77 s each on 16 vCPUs (AMD EPYC).", "RPBE single point on a slab in our DFT code, with a search for lower electronic states, 2 runs (96 to 112 atoms): 52 to 86 s each on 16 vCPUs (AMD EPYC).", "searches for saddles and their ends with a learned potential, and not DFT (112 atoms): 19 s on one shared H100.", "rev-vdW-DF2 force constants of an adsorbate by finite differences in our DFT code, 3 runs (112 atoms): 719 to 892 s each on 16 vCPUs (AMD EPYC)."]}